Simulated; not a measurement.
{"formula": "NiSO4", "space_group": "Cmcm", "property": "relaxed structure and ground state", "method": {"name": "r²SCAN+U (U = 2.4 eV on Ni)", "program": "dft", "in_general": "The crystal is relaxed with density functional theory in a plane-wave PAW code, using r²SCAN+U, with spin. That is r²SCAN, a meta-GGA functional, with Dudarev's U of 1.4 eV on Ti, 1 eV on V, 1 eV on Cr, 1.7 eV on Mn, 2.5 eV on Fe, 2.3 eV on Co, 2.4 eV on Ni, 2.7 eV on Mo and 3 eV on W. DFT starts from a learned potential's guess (PET-MAD or PET-OMat) where that lies near the starting structure, and from the starting structure too where the guess goes far. A few collinear magnetic orders are tried wherever a moment survives, and the relaxation keeps the starting symmetry unless such an order, or an order of the orbitals, lowers it. All this is at 0 K, for perfectly ordered crystals, without zero-point energy, spin–orbit coupling or long-range dispersion forces. Each U acts on the metal's d orbitals, made orthogonal to its neighbours' orbitals. Shinagawa et al. fitted the values to oxides' enthalpies and cathodes' voltages (2026, arXiv:2611.35542), and we refitted V's and Fe's to measured enthalpies, since theirs act on other orbitals and are too strong on these. With a U the d electrons can settle in several states. So where a magnetic ion's electrons have a choice of orbitals, or a magnet has little or no gap, the DFT code searches for the lowest state within the cell. Where its orbitals have less symmetry than the crystal, the atoms are free to follow. Bonding puts some charge into orbitals that are formally empty, most often under 0.4 of an electron for each orbital and spin, but up to about 0.75 in those that point at the anions around trivalent or tetravalent Mn or Ni. So a d shell's printed occupations add up to more than its ion's count, by about 0.3 for a divalent ion in an oxide, 1 for a trivalent one, 2 for a tetravalent one, and 2 to 4.5 where it is formally empty.", "caveats": ["The reference energies of O₂, F₂, Cl₂ and each metal with a U, and most values of U, were fitted to measured formation enthalpies, which may have included this crystal's."]}, "values": {"volume_Å3_per_atom": 10.71, "density_g_per_cm3": 4.0, "formation_energy_eV_per_atom": -1.521, "band_gap_eV": 3.74, "least_direct_gap_eV": 3.95, "magnetic_order": "antiferromagnetic", "net_spin_moment_μB_per_formula_unit": 0.0, "largest_atomic_spin_moment_μB": 1.73}, "structure": {"cell": {"a": 5.17, "b": 7.864, "c": 6.323}, "sites": [["Ni", "4a", 0, 0, 0], ["S", "4c", 0, 0.3516, 0.25], ["O", "8f", 0, 0.2516, 0.0564], ["O", "8g", 0.2352, 0.4649, 0.25]], "relaxed_in": "r²SCAN+U (U = 2.4 eV on Ni)", "starting_structure": "a measured one from the Crystallography Open Database", "before_relaxation": {"space_group": "Cmcm", "cell": {"a": 5.155, "b": 7.842, "c": 6.338}, "sites": [["Ni", "4a", 0, 0, 0], ["S", "4c", 0, 0.36, 0.25], ["O", "8f", 0, 0.25, 0.05], ["O", "8g", 0.25, 0.48, 0.25]]}}, "measured": ["Measured at an unlisted temperature: a = 5.155 Å, b = 7.842 Å and c = 6.338 Å (Dimaras, Acta Crystallographica 10, 313, 1957; COD 2310561). The relaxed volume is 0.3% larger. In the measured cell, the relaxed fractional coordinates put every atom within 0.15 Å of its measured place. One S atom's 4 nearest O in the measured crystal lie at a mean of 1.56 Å, and in the relaxed one the same atoms lie at a mean of 1.48 Å. Either the calculation or the measurement may be at fault, since published coordinates are often much less sure than the cell."], "notes_on_the_results": {"notes": ["Relaxed NiSO₄: space group Cmcm, 12 atoms in the primitive cell, 10.71 Å³ per atom, 4.00 g/cm³", "Neighbours: Ni has 6 O (2 at 2.01 and 4 at 2.11 Å) [NiO₆ octahedron, angles 81 to 99°]. S has 4 O (2 at 1.46 and 2 at 1.51 Å). O1 has 1 S at 1.46 Å and 1 Ni at 2.01 Å (S–O–Ni 133°). O2 has 1 S at 1.51 Å and 2 Ni at 2.11 Å. The shortest Ni–Ni distance is 3.16 Å.", "DFT ends in this structure both from the starting structure and from a learned potential's guess.", "Formation energy: −1.521 eV per atom, from Ni's fitted energy, orthorhombic S₈ (space group Fddd) and O₂'s fitted energy.", "Magnetism: antiferromagnetic, with no net moment. Spins are parallel out to 3.16 Å, and opposed in all of the Ni–Ni pairs at 4.71 Å and in none at 5.17 Å. The spins form alternating (010) layers, 3.9 Å apart. The moments within atomic spheres, whose radii are about 0.4 of each atom's shortest bond and so grow with it, are Ni ±1.73, O2 ±0.05 μB.", "This is the lowest state found from ten collinear starts. On the structure relaxed from parallel spins, rougher runs with fewer k-points give the states these energies in meV per Ni, by the share of Ni–Ni pairs that are opposed: this order (none at 3.16 Å and all at 4.71 Å), −9.8; all at 3.16 Å and none at 4.71 Å, −7.5; none at 3.16 Å and half at 4.71 Å, −7.1; half at 3.16 Å and half at 4.71 Å, −6.6; parallel, 0. With the full k-points, and relaxed only where that promised a gain, this state lies 9.8 meV per Ni below parallel spins. Relaxing this order promised next to no gain, so its structure is the one to which the parallel start relaxed. The list leaves out further states, from −5.9 up.", "Occupations of the d shells' natural orbitals, out of 1 for each spin, with U = 2.4 eV on Ni: Ni, majority 1.00 × 4, 0.99 and minority 1.00 × 3, 0.12, 0.11.", "Band gap (r²SCAN+U): 3.74 eV, indirect. The least direct gap is 3.95 eV. That is in the zone of the magnetic cell, which is twice as large as the crystal's primitive cell and folds its bands."]}, "run_times": {"this_calculation": ["r²SCAN+U single point, 16 runs: from 5 s (12 atoms, 48 k-points, spin-polarised, light settings) to 33 s (12 atoms, 320 k-points, spin-polarised) on 4 vCPUs, summing to 3.5 min.", "r²SCAN+U relaxation, 2 runs (12 atoms, spin-polarised): 10 s (72 k-points, 6 steps) and 11 s (48 k-points, 5 steps) on 4 vCPUs.", "r²SCAN+U single point with band energies, 3 runs (24 atoms, 144 k-points, spin-polarised): from 21 s (bands at 17 k-points) to 1.9 min (bands at 73 k-points) on 4 vCPUs, summing to 2.9 min.", "Together these used 27 vCPU-minutes."]}}